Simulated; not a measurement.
{"formula": "PtCu4Ag", "space_group": "P-1", "property": "electric field gradients and quadrupole couplings", "method": {"name": "r²SCAN", "program": "dft", "known_error": "In our tests on 74 crystals, 83 quadrupole couplings of various elements lay typically 10% from the measured ones, and within 25% four times in five, though small ones can be far off."}, "notes": ["Spin–orbit coupling is left out, which can move the gradients at and beside Pt. In our tests it moved some heavy elements' by next to nothing, and Bi's in Bi₂Se₃ by over half."], "caution": "Some of these results are doubtful; see the notes after them.", "structure": {"cell": {"a": 5.118, "b": 5.284, "c": 6.347, "alpha": 87.81, "beta": 73.79, "gamma": 73.79}, "sites": [["Pt", "2i", 0.0488, 0.23, 0.1843], ["Cu", "2i", 0.0659, 0.7365, 0.187], ["Cu", "2i", 0.2665, 0.9293, 0.4652], ["Cu", "2i", 0.393, 0.4022, 0.8727], ["Cu", "2i", 0.3916, 0.914, 0.8593], ["Ag", "2i", 0.2883, 0.4131, 0.4702]], "relaxed_in": "r²SCAN", "starting_structure": "a calculated one from the Alexandria database"}, "values": {"sites": null}, "ground_state": {"method": "r²SCAN", "program": "dft", "energy_above_hull_meV_per_atom": 87, "magnetic_order": "none"}, "notes_on_the_results": {"notes": ["The gradients are for atoms at rest. Vzz is the tensor's principal value of largest size, in 10²¹ V/m², and η its asymmetry. A site's number counts its element's sites in the structure's order. None is given as a value, since a gradient at Pt didn't settle.", "The gradient at Pt didn't settle, since its Vzz of about −1.37 changes by 0.40 on a coarser mesh of k-points.", "Vzz at other sites: Cu1 +2.41, Cu2 −2.11, Cu3 +1.70, Cu4 +2.61, Ag −4.42.", "At another element's site that isn't called unsure, a coarser mesh of k-points may change the gradient by up to a quarter, or by 0.04 × 10²¹ V/m² where it is small."]}, "run_times": {"this_property": ["r²SCAN single point with electric field gradients, 2 runs (12 atoms, 800 eV cutoff): 1.9 min (616 k-points) and 4.1 min (1,248 k-points) on 16 vCPUs (Intel Xeon)."]}}